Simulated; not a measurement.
{"formula": "TaW4Mo", "space_group": "P2_1/m", "property": "relaxed structure and formation energy", "method": {"name": "r²SCAN", "program": "dft", "known_error": "On alloys and other crystals with few anions or none in our tests, it missed measured formation enthalpies by 0.05 eV per atom and volumes by 1.5% on average. Its competing phases and elements may have used any of our builds. Put on one zero, their energies agreed within 0.13 meV per atom in nine of ten, but about one magnetic run in fifty ended in another state."}, "notes": ["A learned potential took the relaxation's first steps, and DFT finished it. No distortion of lower symmetry was looked for, except any that an order of spins or orbitals brings, so the crystal may be unstable against one.", "The values with spin–orbit coupling rest on a further run, with no atom moved. All the others leave it out.", "The hull is built from a list of measured and predicted phases of these elements, in the same method. Most of those were relaxed by a learned potential and then loosely by DFT, which in a few left the potential's cell as it was.", "In our tests the cohesive energies of 22 transition metals missed by 0.4 eV per atom on average, and a compound carries its elements' errors in proportion.", "The states at the Fermi level are averaged over about 0.1 eV.", "A label such as W1 counts that element's sites, in the structure's order.", "The formation energy is relative to bcc Ta, bcc W and bcc Mo.", "Our list of phases has no other structure of this formula, so none was compared."], "structure": {"cell": {"a": 5.51, "b": 4.506, "c": 7.804, "beta": 90}, "sites": [["Ta", "2e", 0.1675, 0.25, 0.0826], ["W", "2e", 0.3354, 0.25, 0.4194], ["W", "2e", 0.4995, 0.25, 0.7493], ["W", "2e", 0.8341, 0.25, 0.4165], ["W", "2e", 0.9981, 0.25, 0.7439], ["Mo", "2e", 0.6668, 0.25, 0.086]], "relaxed_in": "r²SCAN", "before_relaxation": {"source": "a calculated one from the Alexandria database", "space_group": "P2_1/m", "cell": {"a": 5.525, "b": 4.527, "c": 7.85, "beta": 90.05}, "sites": [["Ta", "2e", 0.1679, 0.25, 0.0827], ["W", "2e", 0.3354, 0.25, 0.419], ["W", "2e", 0.4991, 0.25, 0.7491], ["W", "2e", 0.8342, 0.25, 0.4166], ["W", "2e", 0.9982, 0.25, 0.7446], ["Mo", "2e", 0.6668, 0.25, 0.0856]]}}, "values": {"formation_energy_eV_per_atom": -0.084, "energy_above_hull_meV_per_atom": 2, "cohesive_energy_eV_per_atom": 7.66, "band_gap_eV": 0.0, "states_at_fermi_level_per_eV_per_atom": 0.35, "unenhanced_sommerfeld_coefficient_mJ_per_K2_per_mol_of_atoms": 0.83, "density_g_per_cm3": 17.35, "volume_Å3_per_atom": 16.15, "magnetic_order": "none", "formation_energy_with_spin_orbit_eV_per_atom": -0.082, "band_gap_with_spin_orbit_eV": 0.0, "states_at_fermi_level_with_spin_orbit_per_eV_per_atom": 0.36, "dimensions_of_bonding": 3, "is_polar": false, "nearest_neighbours_Å": {"W–W": 2.71, "W–Mo": 2.74, "Ta–Mo": 2.75}, "neighbours": {"Ta": "4 Mo (1 at 2.75 and 3 at 2.76 Å), 8 W (4 at 2.78 to 2.80 and 4 at 3.18 to 3.19 Å) and 2 Ta at 3.19 Å", "W1": "12 W (7 at 2.73 to 2.76 and 5 at 3.14 to 3.17 Å), 1 Ta at 2.79 Å and 1 Mo at 3.18 Å", "W2": "8 W (5 at 2.73 to 2.76 and 3 at 3.18 to 3.19 Å), 3 Mo (2 at 2.75 and 1 at 2.78 Å) and 3 Ta (1 at 3.18 and 2 at 3.19 Å)", "W3": "12 W (7 at 2.71 to 2.76 and 5 at 3.18 to 3.19 Å), 1 Mo at 2.74 Å and 1 Ta at 3.19 Å", "W4": "8 W (5 at 2.71 to 2.76 and 3 at 3.14 to 3.17 Å), 3 Ta (2 at 2.78 and 1 at 2.80 Å) and 3 Mo (2 at 3.20 and 1 at 3.23 Å)", "Mo": "8 W (4 at 2.74 to 2.78 and 4 at 3.18 to 3.23 Å), 4 Ta (1 at 2.75 and 3 at 2.76 Å) and 2 Mo at 3.20 Å"}, "lowest_mixture_of_other_formulas": [{"formula": "TaW5", "space_group": "Cmmm", "share_of_atoms": 0.5, "formation_energy_eV_per_atom": -0.076, "structure_is_from": "Alexandria"}, {"formula": "Ta2W3Mo4", "space_group": "P-3m1", "share_of_atoms": 0.375, "formation_energy_eV_per_atom": -0.131, "structure_is_from": "Alexandria"}, {"formula": "W", "share_of_atoms": 0.125}], "energy_above_that_mixture_meV_per_atom": 2}, "notes_on_the_results": {"notes": ["The relaxed crystal is itself among the listed phases, one from Alexandria.", "No lower state came from starting with parallel or opposed spins."]}, "run_times": {"relaxation_and_ground_state": ["The learned potential PET-MAD, first guess at the structure, which DFT may not use (12 atoms): 13 s on 4 vCPUs (AMD EPYC).", "r²SCAN single point, 6 runs (12 atoms): from 13 s (48 k-points, spin-polarised) to 18 s (192 k-points, light settings) on 4 vCPUs (AMD EPYC), summing to 89 s.", "r²SCAN single point, 9 runs: from 9 s (12 atoms, 180 k-points, spin-polarised, light settings) to 31 s (24 atoms, 96 k-points, spin-polarised, light settings) on 16 vCPUs (AMD EPYC), summing to 2.6 min.", "r²SCAN relaxation, 2 runs (12 atoms, 5 steps): 13 s (200 k-points) and 24 s (480 k-points) on 16 vCPUs (AMD EPYC).", "r²SCAN single point with band energies (12 atoms, 224 k-points, bands at 324 k-points): 15 s on 16 vCPUs (AMD EPYC).", "r²SCAN single point with density of states (12 atoms, 96 k-points, 768-point k-mesh for the density of states): 11 s on 16 vCPUs (AMD EPYC).", "r²SCAN+SOC single point with density of states (12 atoms, 96 k-points, 768-point k-mesh for the density of states): 51 s on 16 vCPUs (AMD EPYC).", "Together these used 79 vCPU-minutes."]}}